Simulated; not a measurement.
{"formula": "Ta6Nb3Ru", "space_group": "P2_1/m", "property": "plasma frequency and Fermi velocity", "method": {"name": "r²SCAN", "program": "The DFT code and BoltzTraP2 26.3.1", "known_error": "In our tests on 28 metals, its plasma frequencies missed the measured ones by 13% in the median and were mostly too high, most of all in the magnets Fe and FeSn, at 1.7 and 2.6 times the measured."}, "notes": ["The sums over the Fermi surface are at 300 K, without spin–orbit coupling. The plasma frequency is Drude's, unscreened. All electrons are taken to have one mean free path λ, which isn't calculated. Correlations that make electrons heavier are left out."], "caution": "Some of these results are doubtful; see the notes after them.", "structure": {"cell": {"a": 8.026, "b": 4.63, "c": 9.774, "beta": 105.56}, "sites": [["Ta", "2e", 0.0501, 0.25, 0.3925], ["Ta", "2e", 0.1486, 0.25, 0.6994], ["Ta", "2e", 0.2413, 0.25, 0.0012], ["Ta", "2e", 0.4507, 0.25, 0.6012], ["Ta", "2e", 0.6543, 0.25, 0.195], ["Ta", "2e", 0.8547, 0.25, 0.808], ["Nb", "2e", 0.3512, 0.25, 0.2996], ["Nb", "2e", 0.546, 0.25, 0.8985], ["Nb", "2e", 0.7551, 0.25, 0.5023], ["Ru", "2e", 0.9508, 0.25, 0.0971]], "relaxed_in": "r²SCAN", "starting_structure": "a calculated one from the Alexandria database"}, "values": {"plasma_frequency_eV": 4.4, "rms_fermi_velocity_1e5_m_per_s": 3.47, "resistivity_times_mean_free_path_1e-16_ohm_m2": 9.77, "lowest_plasma_frequency_eV": 4.28, "highest_plasma_frequency_eV": 4.63, "resistivity_times_mean_free_path_along_best_axis_1e-16_ohm_m2": 8.79, "resistivity_times_mean_free_path_along_worst_axis_1e-16_ohm_m2": 11.2}, "ground_state": {"method": "r²SCAN", "program": "dft", "energy_above_hull_meV_per_atom": 27, "magnetic_order": "none"}, "notes_on_the_results": {"notes": ["The plasma frequency is 4.63 eV at 2° from a, 4.30 along b and 4.28 at 2° from the normal to the ab plane, with a root mean square of 4.40. On their own k-mesh, these sums have 1.08 states per eV and atom at the Fermi level.", "The resistivity times λ is 8.79 × 10⁻¹⁶ Ω m² at 4° from a, 9.61 along b and 11.2 at 4° from the normal to the ab plane, with a harmonic mean of 9.77.", "A check of the slopes at some points suggests that the interpolation makes the plasma frequency about 3% too low."]}, "run_times": {"this_property": ["r²SCAN single point with band energies, 28 runs (20 atoms, 140 k-points): from 31 s (bands at 63 k-points) to 2.3 min (bands at 704 k-points) on 16 vCPUs, summing to 40 min.", "BoltzTraP2, band interpolation and Boltzmann transport, 4 runs (20 atoms, 16 bands): from 3 s (169 irreducible k-points) to 13 s (1,216 irreducible k-points) on 4 vCPUs (AMD EPYC), summing to 26 s.", "BoltzTraP2, band interpolation and Boltzmann transport, 2 runs (20 atoms, 16 bands): 26 s (3,219 irreducible k-points) and 3.6 min (9,160 irreducible k-points) on 32 vCPUs (AMD EPYC).", "Together these used 13 vCPU-hours."]}}